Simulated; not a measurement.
{"formula": "Ni5As", "space_group": "C2/m", "property": "magnetic ground state among collinear orders", "method": {"name": "r²SCAN", "program": "dft", "known_error": "On metals of V to Ni other than oxides and halides in our tests, it told rightly whether a magnet has a net moment or is an antiferromagnet in 82 of 96, made strong magnets' net moments 14% too large on average, and gave moments to 13 of 22 that have no magnetic order. Its competing phases and elements may have used any of our builds. Put on one zero, their energies agreed within 0.13 meV per atom in nine of ten, but about one magnetic run in fifty ended in another state."}, "notes": ["The moments are spins alone, and a site's is that within a sphere whose radius is about 0.4 of its atom's shortest bond.", "A label such as Ni1 counts that element's sites, in the structure's order.", "Moments that are too large can reverse the polarisation's sign, as they do in iron.", "In our tests r²SCAN made most magnetic metals' net moments too large, a few by over half. A weak moment can be several times too large, and even a large one may not be real."], "caution": "Some of these results are doubtful; see the notes after them.", "structure": {"cell": {"a": 7.797, "b": 3.571, "c": 4.977, "beta": 108.48}, "sites": [["Ni", "2a", 0, 0, 0], ["Ni", "4i", 0.3286, 0, 0.6704], ["Ni", "4i", 0.3367, 0, 0.1646], ["As", "2c", 0, 0, 0.5]], "relaxed_in": "r²SCAN", "starting_structure": "a calculated one from the Alexandria database"}, "values": {"magnetic_order": "ferromagnetic", "kind_of_order_is_decided_in_this_method": false, "net_moment_μB_per_formula_unit": 1.85, "magnetisation_T": 0.33, "site_moments_μB": {"Ni1": 0.49, "Ni2": 0.32, "Ni3": 0.44}, "spin_polarisation_at_fermi_level_percent": -53, "list_of_orders": [{"order": "parallel spins", "energy_meV_per_magnetic_atom": 0}, {"order": "spins opposed in none of the Ni2–Ni3 pairs at 2.44 Å, none of the bridged Ni1–Ni3 pairs at 2.48 Å, none of the other Ni1–Ni3 pairs at 2.49 Å, all of the Ni2–Ni2 pairs at 2.50 Å and all of the Ni3–Ni3 pairs at 3.50 Å", "energy_meV_per_magnetic_atom": 1.5}, {"order": "spins opposed in none of the Ni2–Ni3 pairs at 2.44 Å, half of the bridged Ni1–Ni3 pairs at 2.48 Å, all of the other Ni1–Ni3 pairs at 2.49 Å, half of the Ni2–Ni2 pairs at 2.50 Å and all of the Ni3–Ni3 pairs at 3.50 Å (0.2 μB on Ni)", "energy_meV_per_magnetic_atom": 10.2}, {"order": "spins opposed in all of the Ni2–Ni3 pairs at 2.44 Å, none of the bridged Ni1–Ni3 pairs at 2.48 Å, all of the other Ni1–Ni3 pairs at 2.49 Å, none of the Ni2–Ni2 pairs at 2.50 Å and all of the Ni3–Ni3 pairs at 3.50 Å (0.2 μB on only 3/5 of the Ni)", "energy_meV_per_magnetic_atom": 10.6}]}, "ground_state": {"method": "r²SCAN", "program": "dft", "energy_above_hull_meV_per_atom": 64}, "notes_on_the_results": {"notes": ["By their coarse meshes of k-points, the list's energies can be several meV off.", "The polarisation is averaged over about 0.1 eV, and is negative since it favours the minority spin.", "The magnetic order is undecided, since the lowest states are too close to rank with confidence. One of them has opposed spins and no net moment, and the values are for another. DFT often gives a metal weak moments that the real one lacks, so this one's may not be real.", "This is the lowest state found from 27 collinear starts. The list's distances and energies, per Ni, are from rougher runs with fewer k-points, on the structure relaxed from parallel spins. With the two compared states relaxed and with the full k-points, the best other state lies 0.9 meV per Ni higher. The list leaves out further states, from +10.3 up."]}}